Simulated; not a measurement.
{"formula": "CaReF6", "space_group": "R-3", "property": "refractive index and optical absorption", "method": {"name": "r²SCAN by independent particles, moved to HSE06's gap, without excitons, local fields, phonons or spin–orbit coupling", "program": "dft", "known_error": "We have no test on magnets, and in our tests on 54 other crystals with direct gaps over 1.2 eV, it missed the refractive index measured below the gap by 3% on average."}, "notes": ["In a magnet one shift for all transitions is crude, and those within an ion's own shell, which colour many such crystals, are missing. If p, d or f levels of Re form a band edge, spin–orbit coupling mixes them, which can brighten a weak or forbidden transition, though not one that parity forbids.", "Spin–orbit coupling, which is left out, may change the gap and this spectrum.", "The onsets share the error of HSE06's gap. In our one test on a magnet of a 4d or 5d metal HSE06's gap was about 2 eV wider than the measured one, and in 44 magnetic insulators of 3d metals it missed by 0.7 eV on average.", "The remaining notes are on the crystal's structure and ground state.", "With spin–orbit coupling a gap in r²SCAN is usually too narrow, so it needn't be nearer the real one than the gap without.", "The magnetic orders were compared without spin–orbit coupling, which is strong on Re, and can change which is lowest.", "r²SCAN can choose the wrong magnetic order, or give one to a crystal that really has none."], "caution": "The crystal's structure or ground state is in some doubt; see the notes after the results.", "structure": {"cell": {"a": 5.561, "c": 14.76}, "sites": [["Ca", "3a", 0, 0, 0], ["Re", "3b", 0, 0, 0.5], ["F", "18f", 0.0258, 0.4083, 0.244]], "relaxed_in": "r²SCAN", "starting_structure": "a calculated one, made by putting other elements into a structure from the Materials Project or the Crystallography Open Database and relaxing it with the learned potential PET-OMat"}, "values": {"refractive_index_at_long_wavelengths": 1.47, "electronic_permittivity": 2.17, "refractive_index_at_589_nm": 1.48, "refractive_index_at_589_nm_by_polarisation": {"across c": 1.48, "along c": 1.49}, "birefringence_at_long_wavelengths": 0.007, "birefringence_at_589_nm": 0.007, "abbe_number": 67, "onset_of_direct_absorption_at_1_per_μm_eV": 4.28, "onset_above_band_gap_eV": 0.03, "onset_of_direct_absorption_at_10_per_μm_eV": 8.28, "direct_absorption_at_589_nm_per_μm": 0, "efficiency_of_an_ideal_solar_cell_0.5_μm_thick_by_direct_absorption_percent": 0.0}, "ground_state": {"method": "r²SCAN", "program": "dft", "energy_above_hull_meV_per_atom": 0, "magnetic_order": "antiferromagnetic"}, "notes_on_the_results": {"notes": ["Every transition is moved up by 1.49 eV, which makes the least direct gap 4.25 eV, as in HSE06. That is also its band gap.", "The transition across r²SCAN's least direct gap is forbidden or nearly so: its Kane energy 2|p|²/m is under 0.01 eV. No transition at that point up to 3.0 eV higher has a mean Kane energy of 1 eV.", "The polarisations' onsets lie close together: their spread, from where one reaches 1 per μm to where all do, is 0.04 eV.", "Up to 11 eV, the mean ε₂, smoothed by 0.1 eV, has a peak of 4.3 at 8.7 eV.", "The remaining notes are on the crystal's structure and ground state.", "Without a U, the gap in r²SCAN of a compound with moments on an open d shell can be several times too narrow."]}, "run_times": {"this_property": ["HSE06 single point (16 atoms, 32 k-points, spin-polarised): 20 s on 16 vCPUs (Intel Xeon).", "r²SCAN single point with independent-particle optics (16 atoms, 196 k-points, 141 bands, k·p interpolation between the k-points, spin-polarised): 58 s on 16 vCPUs (Intel Xeon).", "r²SCAN single point with independent-particle optics (16 atoms, 196 k-points, 1 k-point for the optics, 48 empty bands, spin-polarised): 42 s on 16 vCPUs (Intel Xeon).", "Together these used 32 vCPU-minutes."]}}